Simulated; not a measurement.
{"formula": "Ba2AlBiSb", "space_group": "Pmmn", "property": "electric field gradients and quadrupole couplings", "method": {"name": "r²SCAN+rVV10", "program": "dft", "known_error": "In our tests on 74 crystals, none a known magnet or with a U, 83 quadrupole couplings lay typically 10% from the measured ones, but small ones can be far off, and in four salts with nearly degenerate d orbitals Fe's Mössbauer splittings were mostly 1.6 to 3 times too large."}, "notes": ["The gradients are for atoms at rest. Vzz is the tensor's principal value of largest size. A coupling is the size of eQVzz/h, for the isotope's tabulated quadrupole moment Q (Stone, IAEA, INDC(NDS)-0833, 2021, and for Bi arXiv:2503.19488). The gradients are calculated with harder PAW data than usual, which can change the gradients at elements other than Bi by about a tenth.", "Spin–orbit coupling is left out, which can move the gradients at and beside Bi and Sb. In our tests it moved some heavy elements' by next to nothing, and Bi's in Bi₂Se₃ by over half.", "The gradients are those of the magnetic state, whose order, uneven filling of the orbitals or slight distortion can give a site a gradient or an asymmetry that the structure's symmetry forbids. Where it makes a site's atoms differ, the largest is given. An NQR line leaves out the hyperfine field of that order, which would split it."], "caution": "Some of these results are doubtful; see the notes after them.", "structure": {"origin_choice": 2, "cell": {"a": 4.95, "b": 9.178, "c": 8.345}, "sites": [["Ba", "4e", 0.25, 0.0018, 0.2326], ["Al", "2a", 0.25, 0.25, 0.5848], ["Bi", "2b", 0.25, 0.75, 0.5753], ["Sb", "2a", 0.25, 0.25, 0.8991]], "relaxed_in": "r²SCAN+rVV10", "starting_structure": "a calculated one from the Alexandria database"}, "values": {"sites": {"Ba": {"Vzz_1e21_V_per_m2": -1.36, "asymmetry": 0.03, "isotope": "137Ba", "quadrupole_coupling_size_MHz": 7.76, "highest_NQR_line_MHz": 3.88}, "Al": {"Vzz_1e21_V_per_m2": -2.23, "asymmetry": 0.7, "isotope": "27Al", "quadrupole_coupling_size_MHz": 7.9, "highest_NQR_line_MHz": 2.2}, "Bi": {"Vzz_1e21_V_per_m2": 51.6, "asymmetry": 0.2, "Vzz_axis": "along a", "isotope": "209Bi", "quadrupole_coupling_size_MHz": 527, "highest_NQR_line_MHz": 87.5}, "Sb": {"Vzz_1e21_V_per_m2": 16.8, "asymmetry": 0.63, "isotope": "121Sb", "quadrupole_coupling_size_MHz": 220, "highest_NQR_line_MHz": 61.9}}}, "ground_state": {"method": "r²SCAN+rVV10", "program": "dft", "energy_above_hull_meV_per_atom": 98, "magnetic_order": "ferromagnetic", "kind_of_order_is_decided_in_this_method": false}, "notes_on_the_results": {"notes": ["By Löwdin's projections, Bi's p orbital along the axis of Vzz holds 1.01 electrons, and the two across it 1.30 each on average. These counts move charge from anions to cations, so they compare only between sites with like neighbours, and to about 0.03 electron. In our tests such counts followed large changes of a gradient, but not always those of about 10%.", "At Ba, Al and Sb, a coarser mesh of k-points may change the gradient by up to a quarter, or by 0.04 × 10²¹ V/m² where it is small.", "The remaining notes are on the crystal's structure and ground state.", "The crystal's relaxation began in space group P2_1/m with 10 atoms in the primitive cell, and ended within 0.03 Å of the higher symmetry of space group Pmmn.", "The magnetic order is undecided, since a rougher run with opposed spins, which are slight within the atomic spheres, ended near or below parallel spins and wasn't followed up. DFT often gives a metal weak moments that the real one lacks, so this one's may not be real."]}, "run_times": {"this_property": ["r²SCAN+rVV10 single point with electric field gradients, 2 runs (10 atoms, spin-polarised, 800 eV cutoff): 4.0 min (500 k-points) and 24 min (1,008 k-points) on 16 vCPUs.", "r²SCAN+rVV10 single point (10 atoms, 224 k-points, spin-polarised): 87 s on 16 vCPUs (Intel Xeon).", "Together these used 7.8 vCPU-hours."]}}